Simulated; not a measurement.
{"formula": "Ba3NiRu2O9", "space_group": "P6_3/mmc", "property": "shifts of the vibrations at Γ with pressure", "method": {"name": "harmonic modes at Γ, from force constants by displacements in r²SCAN+U, in cells with 2% less and more volume, with the shape and atoms relaxed, in the same magnetic order", "program": "The DFT code, with our own scripts for the modes and their slopes", "known_error": "We haven't tested a magnet's slopes against measurement, but in 14 insulators without moments, half of 62 measured slopes, all under 10 cm⁻¹ per GPa, were met within 0.4."}, "notes": ["A Grüneisen parameter is −d ln ν/d ln V, and a slope is that times the frequency over the bulk modulus, both at zero pressure and 0 K.", "In our tests, two codes' Grüneisen parameters differed by up to 0.15 for lines above 170 cm⁻¹, and mostly by up to 0.4 for those from 90 to 150, and none under 90 was compared. For a line near 90 cm⁻¹ that pressure softens fast, they were −5.9 and −4.4.", "Polar modes are taken at their transverse frequencies.", "The magnetic order lowers the symmetry, and so splits some lines. Their means are given.", "The remaining notes are on the crystal's structure and ground state.", "A non-collinear magnetic order, of which none was calculated, may be lower.", "r²SCAN+U can choose the wrong magnetic order, or give one to a crystal that really has none."], "caution": "The crystal's structure or ground state is in some doubt; see the notes after the results.", "values": {"highest_mode_slope_cm-1_per_GPa": 6.3, "highest_mode_gruneisen_parameter": 1.02, "least_gruneisen_parameter_of_modes_from_50_cm-1": -0.5, "modes": [{"frequency_cm-1": 60, "symmetry": "E2u", "allowed_in": "neither Raman nor infrared", "gruneisen_parameter": 2.6, "slope_cm-1_per_GPa": 1.3, "kinetic_energy_and_motion": "Ba 55%, O 20%, Ru 15%"}, {"frequency_cm-1": 63, "symmetry": "E2g", "allowed_in": "Raman", "gruneisen_parameter": 1.9, "slope_cm-1_per_GPa": 1.0, "kinetic_energy_and_motion": "Ba 66%, Ru 21%"}, {"frequency_cm-1": 82, "symmetry": "E1g", "allowed_in": "Raman", "gruneisen_parameter": 2.7, "slope_cm-1_per_GPa": 1.8, "kinetic_energy_and_motion": "Ba 44%, O 37%, Ru 19%"}, {"frequency_cm-1": 86, "symmetry": "B1g", "allowed_in": "neither Raman nor infrared", "gruneisen_parameter": 2.7, "slope_cm-1_per_GPa": 1.9, "kinetic_energy_and_motion": "Ba 98%"}, {"frequency_cm-1": 97, "symmetry": "A1g", "allowed_in": "Raman", "gruneisen_parameter": 2.5, "slope_cm-1_per_GPa": 2.0, "kinetic_energy_and_motion": "Ba 99%"}, {"frequency_cm-1": 97, "symmetry": "A2u", "allowed_in": "infrared", "gruneisen_parameter": 2.6, "slope_cm-1_per_GPa": 2.0, "kinetic_energy_and_motion": "Ba 94%"}, {"frequency_cm-1": 99, "symmetry": "B2u", "allowed_in": "neither Raman nor infrared", "gruneisen_parameter": 2.3, "slope_cm-1_per_GPa": 1.9, "kinetic_energy_and_motion": "Ba 97%"}, {"frequency_cm-1": 101, "symmetry": "B1g", "allowed_in": "neither Raman nor infrared", "gruneisen_parameter": 2.2, "slope_cm-1_per_GPa": 1.8, "kinetic_energy_and_motion": "Ba 95%"}, {"frequency_cm-1": 109, "symmetry": "E1u", "allowed_in": "infrared", "gruneisen_parameter": 2.3, "slope_cm-1_per_GPa": 2.0, "kinetic_energy_and_motion": "Ba 98%"}, {"frequency_cm-1": 111, "symmetry": "A2u", "allowed_in": "infrared", "gruneisen_parameter": 3.0, "slope_cm-1_per_GPa": 2.8, "kinetic_energy_and_motion": "Ba 53%, Ru 27%, O 16%"}, {"frequency_cm-1": 115, "symmetry": "E2g", "allowed_in": "Raman", "gruneisen_parameter": 2.2, "slope_cm-1_per_GPa": 2.1, "kinetic_energy_and_motion": "Ba 99%"}, {"frequency_cm-1": 117, "symmetry": "A2g", "allowed_in": "neither Raman nor infrared", "gruneisen_parameter": 3.1, "slope_cm-1_per_GPa": 3.0, "kinetic_energy_and_motion": "O 100%"}, {"frequency_cm-1": 124, "symmetry": "E1g", "allowed_in": "Raman", "gruneisen_parameter": 2.7, "slope_cm-1_per_GPa": 2.8, "kinetic_energy_and_motion": "Ba 55%, O 36%"}, {"frequency_cm-1": 132, "symmetry": "E1u", "allowed_in": "infrared", "gruneisen_parameter": 2.9, "slope_cm-1_per_GPa": 3.1, "kinetic_energy_and_motion": "Ba 50%, Ru 24%, O 19%"}, {"frequency_cm-1": 132, "symmetry": "E2u", "allowed_in": "neither Raman nor infrared", "gruneisen_parameter": 2.7, "slope_cm-1_per_GPa": 2.9, "kinetic_energy_and_motion": "Ba 45%, O 25%, Ru 21%"}, {"frequency_cm-1": 141, "symmetry": "E2g", "allowed_in": "Raman", "gruneisen_parameter": 2.9, "slope_cm-1_per_GPa": 3.4, "kinetic_energy_and_motion": "O 39%, Ba 32%, Ru 28%"}, {"frequency_cm-1": 152, "symmetry": "B1g", "allowed_in": "neither Raman nor infrared", "gruneisen_parameter": 1.7, "slope_cm-1_per_GPa": 2.1, "kinetic_energy_and_motion": "Ru 69%, O 25%"}, {"frequency_cm-1": 165, "symmetry": "B1u", "allowed_in": "neither Raman nor infrared", "gruneisen_parameter": 2.3, "slope_cm-1_per_GPa": 3.1, "kinetic_energy_and_motion": "O 100%"}, {"frequency_cm-1": 173, "symmetry": "B2g", "allowed_in": "neither Raman nor infrared", "gruneisen_parameter": 1.59, "slope_cm-1_per_GPa": 2.3, "kinetic_energy_and_motion": "O 100%"}, {"frequency_cm-1": 174, "symmetry": "B2u", "allowed_in": "neither Raman nor infrared", "gruneisen_parameter": 0.9, "slope_cm-1_per_GPa": 1.3, "kinetic_energy_and_motion": "Ni 62%, Ru 23%"}, {"frequency_cm-1": 180, "symmetry": "E2g", "allowed_in": "Raman", "gruneisen_parameter": 1.19, "slope_cm-1_per_GPa": 1.8, "kinetic_energy_and_motion": "O 86%"}, {"frequency_cm-1": 211, "symmetry": "E1u", "allowed_in": "infrared", "gruneisen_parameter": 2.3, "slope_cm-1_per_GPa": 4.0, "kinetic_energy_and_motion": "O 48%, Ni 41%"}, {"frequency_cm-1": 216, "symmetry": "E2u", "allowed_in": "neither Raman nor infrared", "gruneisen_parameter": 2.42, "slope_cm-1_per_GPa": 4.3, "kinetic_energy_and_motion": "Ni 72%, O 28%"}, {"frequency_cm-1": 220, "symmetry": "A2u", "allowed_in": "infrared", "gruneisen_parameter": 2.73, "slope_cm-1_per_GPa": 4.9, "kinetic_energy_and_motion": "Ni 84%"}, {"frequency_cm-1": 222, "symmetry": "A1u", "allowed_in": "neither Raman nor infrared", "gruneisen_parameter": 1.5, "slope_cm-1_per_GPa": 2.7, "kinetic_energy_and_motion": "O 100%"}, {"frequency_cm-1": 225, "symmetry": "E1u", "allowed_in": "infrared", "gruneisen_parameter": 1.65, "slope_cm-1_per_GPa": 3.0, "kinetic_energy_and_motion": "O 57%, Ni 42%"}, {"frequency_cm-1": 243, "symmetry": "A1g", "allowed_in": "Raman", "gruneisen_parameter": -0.5, "slope_cm-1_per_GPa": -1.0, "kinetic_energy_and_motion": "Ru 76%, O 24%"}, {"frequency_cm-1": 253, "symmetry": "E1g", "allowed_in": "Raman", "gruneisen_parameter": 0.65, "slope_cm-1_per_GPa": 1.3, "kinetic_energy_and_motion": "Ru 59%, O 40%"}, {"frequency_cm-1": 257, "symmetry": "A2g", "allowed_in": "neither Raman nor infrared", "gruneisen_parameter": 1.4, "slope_cm-1_per_GPa": 3.0, "kinetic_energy_and_motion": "O 100%"}, {"frequency_cm-1": 267, "symmetry": "B2u", "allowed_in": "neither Raman nor infrared", "gruneisen_parameter": 0.27, "slope_cm-1_per_GPa": 0.6, "kinetic_energy_and_motion": "Ru 56%, Ni 33%"}, {"frequency_cm-1": 269, "symmetry": "B1u", "allowed_in": "neither Raman nor infrared", "gruneisen_parameter": 1.37, "slope_cm-1_per_GPa": 3.0, "kinetic_energy_and_motion": "O 100%"}, {"frequency_cm-1": 272, "symmetry": "E2u", "allowed_in": "neither Raman nor infrared", "gruneisen_parameter": 1.03, "slope_cm-1_per_GPa": 2.3, "kinetic_energy_and_motion": "O 50%, Ru 42%"}, {"frequency_cm-1": 300, "symmetry": "E2u", "allowed_in": "neither Raman nor infrared", "gruneisen_parameter": 0.92, "slope_cm-1_per_GPa": 2.3, "kinetic_energy_and_motion": "O 86%"}, {"frequency_cm-1": 307, "symmetry": "E1u", "allowed_in": "infrared", "gruneisen_parameter": 0.8, "slope_cm-1_per_GPa": 2.0, "kinetic_energy_and_motion": "O 96%"}, {"frequency_cm-1": 324, "symmetry": "A2u", "allowed_in": "infrared", "gruneisen_parameter": 0.68, "slope_cm-1_per_GPa": 1.8, "kinetic_energy_and_motion": "O 73%, Ru 27%"}, {"frequency_cm-1": 332, "symmetry": "E1g", "allowed_in": "Raman", "gruneisen_parameter": 0.89, "slope_cm-1_per_GPa": 2.4, "kinetic_energy_and_motion": "O 96%"}, {"frequency_cm-1": 334, "symmetry": "E2g", "allowed_in": "Raman", "gruneisen_parameter": 0.81, "slope_cm-1_per_GPa": 2.2, "kinetic_energy_and_motion": "O 98%"}, {"frequency_cm-1": 361, "symmetry": "B1g", "allowed_in": "neither Raman nor infrared", "gruneisen_parameter": 0.6, "slope_cm-1_per_GPa": 1.8, "kinetic_energy_and_motion": "O 94%"}, {"frequency_cm-1": 369, "symmetry": "A1g", "allowed_in": "Raman", "gruneisen_parameter": 0.5, "slope_cm-1_per_GPa": 1.5, "kinetic_energy_and_motion": "O 92%"}, {"frequency_cm-1": 372, "symmetry": "B2u", "allowed_in": "neither Raman nor infrared", "gruneisen_parameter": 0.5, "slope_cm-1_per_GPa": 1.5, "kinetic_energy_and_motion": "O 92%"}, {"frequency_cm-1": 389, "symmetry": "E2g", "allowed_in": "Raman", "gruneisen_parameter": 0.26, "slope_cm-1_per_GPa": 0.8, "kinetic_energy_and_motion": "O 88%"}, {"frequency_cm-1": 393, "symmetry": "E1u", "allowed_in": "infrared", "gruneisen_parameter": 0.25, "slope_cm-1_per_GPa": 0.8, "kinetic_energy_and_motion": "O 85%"}, {"frequency_cm-1": 420, "symmetry": "E1g", "allowed_in": "Raman", "gruneisen_parameter": 1.09, "slope_cm-1_per_GPa": 3.8, "kinetic_energy_and_motion": "O 99%; stretches Ru–O"}, {"frequency_cm-1": 424, "symmetry": "E2u", "allowed_in": "neither Raman nor infrared", "gruneisen_parameter": 0.99, "slope_cm-1_per_GPa": 3.4, "kinetic_energy_and_motion": "O 100%; stretches Ru–O"}, {"frequency_cm-1": 496, "symmetry": "A2u", "allowed_in": "infrared", "gruneisen_parameter": 0.88, "slope_cm-1_per_GPa": 3.6, "kinetic_energy_and_motion": "O 83%, Ru 16%; stretches Ru–O"}, {"frequency_cm-1": 500, "symmetry": "E2g", "allowed_in": "Raman", "gruneisen_parameter": 0.89, "slope_cm-1_per_GPa": 3.7, "kinetic_energy_and_motion": "O 88%; stretches Ru–O"}, {"frequency_cm-1": 500, "symmetry": "E1u", "allowed_in": "infrared", "gruneisen_parameter": 0.9, "slope_cm-1_per_GPa": 3.7, "kinetic_energy_and_motion": "O 88%; stretches Ru–O"}, {"frequency_cm-1": 570, "symmetry": "B1g", "allowed_in": "neither Raman nor infrared", "gruneisen_parameter": 0.53, "slope_cm-1_per_GPa": 2.5, "kinetic_energy_and_motion": "O 86%; stretches Ru–O"}, {"frequency_cm-1": 583, "symmetry": "E1g", "allowed_in": "Raman", "gruneisen_parameter": 1.68, "slope_cm-1_per_GPa": 8.0, "kinetic_energy_and_motion": "O 92%; stretches Ru–O"}, {"frequency_cm-1": 587, "symmetry": "A1g", "allowed_in": "Raman", "gruneisen_parameter": 0.66, "slope_cm-1_per_GPa": 3.1, "kinetic_energy_and_motion": "O 90%; stretches Ru–O"}, {"frequency_cm-1": 589, "symmetry": "B2u", "allowed_in": "neither Raman nor infrared", "gruneisen_parameter": 0.67, "slope_cm-1_per_GPa": 3.2, "kinetic_energy_and_motion": "O 89%; stretches Ru–O"}, {"frequency_cm-1": 593, "symmetry": "E2g", "allowed_in": "Raman", "gruneisen_parameter": 1.62, "slope_cm-1_per_GPa": 7.9, "kinetic_energy_and_motion": "O 87%; stretches Ru–O"}, {"frequency_cm-1": 620, "symmetry": "E2u", "allowed_in": "neither Raman nor infrared", "gruneisen_parameter": 1.54, "slope_cm-1_per_GPa": 7.8, "kinetic_energy_and_motion": "O 93%; stretches Ru–O"}, {"frequency_cm-1": 630, "symmetry": "E1u", "allowed_in": "infrared", "gruneisen_parameter": 1.48, "slope_cm-1_per_GPa": 7.7, "kinetic_energy_and_motion": "O 89%; stretches Ru–O"}, {"frequency_cm-1": 664, "symmetry": "A2u", "allowed_in": "infrared", "gruneisen_parameter": 1.21, "slope_cm-1_per_GPa": 6.6, "kinetic_energy_and_motion": "O 99%; stretches Ru–O"}, {"frequency_cm-1": 713, "symmetry": "B2u", "allowed_in": "neither Raman nor infrared", "gruneisen_parameter": 1.11, "slope_cm-1_per_GPa": 6.5, "kinetic_energy_and_motion": "O 94%; stretches Ru–O"}, {"frequency_cm-1": 746, "symmetry": "B1g", "allowed_in": "neither Raman nor infrared", "gruneisen_parameter": 1.06, "slope_cm-1_per_GPa": 6.5, "kinetic_energy_and_motion": "O 94%; stretches Ru–O"}, {"frequency_cm-1": 749, "symmetry": "A1g", "allowed_in": "Raman", "gruneisen_parameter": 1.02, "slope_cm-1_per_GPa": 6.3, "kinetic_energy_and_motion": "O 95%; stretches Ru–O"}], "bulk_modulus_GPa": 122, "percent_change_of_axes_for_1_percent_of_volume": {"a": 0.34, "c": 0.32}}, "structure": {"cell": {"a": 5.757, "c": 14.155}, "sites": [["Ba", "2b", 0, 0, 0.25], ["Ba", "4f", "1/3", "2/3", 0.0889], ["Ni", "2a", 0, 0, 0], ["Ru", "4f", "1/3", "2/3", 0.6538], ["O", "6h", 0.5163, 0.0326, 0.25], ["O", "12k", 0.1708, 0.3416, 0.5832]], "relaxed_in": "r²SCAN+U (U = 2.4 eV on Ni)", "starting_structure": "a calculated one from the Materials Project"}, "ground_state": {"method": "r²SCAN+U", "program": "dft", "energy_above_hull_meV_per_atom": 0, "magnetic_order": "antiferromagnetic"}, "notes_on_the_results": {"notes": ["A separate calculation of its harmonic spectrum, by frozen waves, found no imaginary mode at its own wavevectors.", "The remaining notes are on the crystal's structure and ground state.", "In its magnetic order, a distortion shifts atoms by up to 0.05 Å, which is averaged out in the structure that is given.", "The crystal has moments on Ru, which has no U, and in our tests on such compounds the gap in r²SCAN+U was typically a third of HSE06's.", "The ground state leaves out spin–orbit coupling, which is strong on Ru, and can change or remove the moments, and with them the order and any gap."]}, "run_times": {"this_property": ["r²SCAN+U relaxation in a fixed cell, 6 runs (60 atoms, 48 k-points, spin-polarised): from 64 s (2 steps) to 2.2 min (5 steps) on 16 vCPUs (AMD EPYC), summing to 9.7 min.", "r²SCAN+U finite-difference Γ-point phonons with their ground state, 3 runs (60 atoms, 36 k-points, spin-polarised): 37 to 38 min each on 16 vCPUs (AMD EPYC), summing to 1.9 h.", "Together these used 33 vCPU-hours."]}}